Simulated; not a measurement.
{"formula": "C14H10HgN6S2", "space_group": "C2/c", "property": "electric field gradients and quadrupole couplings", "method": {"name": "r²SCAN+rVV10", "program": "dft", "known_error": "These runs use's own PAW data, which differ from the ground state's."}, "notes": ["The gradients are for atoms at rest. Vzz is the tensor's principal value of largest size. A coupling is the size of eQVzz/h, for the isotope's tabulated quadrupole moment Q (Stone, IAEA, INDC(NDS)-0833, 2021). A site's number counts its element's sites in the structure's order.", "Spin–orbit coupling is left out, which can move the gradients at and beside Hg. In our tests it moved some heavy elements' by next to nothing, and Bi's in Bi₂Se₃ by over half.", "We haven't compared a gradient at Hg with measurement, so the known error doesn't cover it.", "Our tests had no ²H, and no ¹⁴N in a molecule. Where water or a CH₃, NH₃ or NH₄ group turns, a measured coupling is an average, and can be far smaller.", "The remaining notes are on the crystal's structure and ground state.", "The gap in r²SCAN+rVV10 is typically 20 to 30% too narrow, by our tests."], "caution": "Some of these results are doubtful; see the notes after them.", "structure": {"cell": {"a": 14.257, "b": 6.982, "c": 16.333, "beta": 96.61}, "sites": [["Hg", "4e", 0, 0.008, 0.25], ["C", "8f", 0.0366, 0.4325, 0.6113], ["C", "8f", 0.041, 0.396, 0.1536], ["C", "8f", 0.0501, 0.3731, 0.9294], ["C", "8f", 0.0593, 0.1966, 0.9772], ["C", "8f", 0.1171, 0.3367, 0.3831], ["C", "8f", 0.1282, 0.4928, 0.9266], ["C", "8f", 0.2072, 0.0891, 0.8228], ["N", "8f", 0.0101, 0.0778, 0.5257], ["N", "8f", 0.0341, 0.2822, 0.3433], ["N", "8f", 0.2421, 0.1045, 0.8908], ["H", "8f", 0.0998, 0.3489, 0.6083], ["H", "8f", 0.1072, 0.3456, 0.1856], ["H", "8f", 0.1256, 0.1699, 0.0159], ["H", "8f", 0.176, 0.2399, 0.3804], ["H", "8f", 0.1961, 0.4537, 0.9588], ["S", "8f", 0.1619, 0.0666, 0.7249]], "relaxed_in": "r²SCAN+rVV10", "starting_structure": "a measured one from the Crystallography Open Database"}, "values": {"sites": {"Hg": {"Vzz_1e21_V_per_m2": -32.6, "asymmetry": 0.89, "Vzz_axis": "at 12° to its shortest bond (to S)", "isotope": "201Hg", "quadrupole_coupling_size_MHz": 305, "highest_NQR_line_MHz": 172}, "C1": {"Vzz_1e21_V_per_m2": 3.53, "asymmetry": 0.11}, "C2": {"Vzz_1e21_V_per_m2": 3.26, "asymmetry": 0.71}, "C3": {"Vzz_1e21_V_per_m2": 3.57, "asymmetry": 0.28}, "C4": {"Vzz_1e21_V_per_m2": 4.06, "asymmetry": 0.08}, "C5": {"Vzz_1e21_V_per_m2": 3.29, "asymmetry": 0.72}, "C6": {"Vzz_1e21_V_per_m2": 3.6, "asymmetry": 0.1}, "C7": {"Vzz_1e21_V_per_m2": -3.11, "asymmetry": 0.03}, "N1": {"Vzz_1e21_V_per_m2": -10.4, "asymmetry": 0.03, "isotope": "14N", "quadrupole_coupling_size_MHz": 5.14, "highest_NQR_line_MHz": 3.9}, "N2": {"Vzz_1e21_V_per_m2": -6.99, "asymmetry": 0.28, "isotope": "14N", "quadrupole_coupling_size_MHz": 3.45, "highest_NQR_line_MHz": 2.83}, "N3": {"Vzz_1e21_V_per_m2": -6.78, "asymmetry": 0.37, "isotope": "14N", "quadrupole_coupling_size_MHz": 3.35, "highest_NQR_line_MHz": 2.82}, "H1": {"Vzz_1e21_V_per_m2": 2.76, "asymmetry": 0.04, "isotope": "2H", "quadrupole_coupling_size_MHz": 0.191, "highest_NQR_line_MHz": 0.145}, "H2": {"Vzz_1e21_V_per_m2": 2.68, "asymmetry": 0.09, "isotope": "2H", "quadrupole_coupling_size_MHz": 0.185, "highest_NQR_line_MHz": 0.143}, "H3": {"Vzz_1e21_V_per_m2": 2.54, "asymmetry": 0.05, "isotope": "2H", "quadrupole_coupling_size_MHz": 0.176, "highest_NQR_line_MHz": 0.134}, "H4": {"Vzz_1e21_V_per_m2": 2.66, "asymmetry": 0.09, "isotope": "2H", "quadrupole_coupling_size_MHz": 0.184, "highest_NQR_line_MHz": 0.142}, "H5": {"Vzz_1e21_V_per_m2": 2.71, "asymmetry": 0.08, "isotope": "2H", "quadrupole_coupling_size_MHz": 0.187, "highest_NQR_line_MHz": 0.144}, "S": {"Vzz_1e21_V_per_m2": -20.5, "asymmetry": 0.94, "isotope": "33S", "quadrupole_coupling_size_MHz": 34.3, "highest_NQR_line_MHz": 19.5}}}, "ground_state": {"method": "r²SCAN+rVV10", "program": "dft", "energy_above_hull_meV_per_atom": 309, "magnetic_order": "none"}, "notes_on_the_results": {"notes": ["Where the asymmetry is near 1, Vzz's sign and axis say little."]}, "run_times": {"this_property": ["r²SCAN+rVV10 single point with electric field gradients (66 atoms, 64 k-points): 2.3 min on 4 vCPUs (Intel Xeon)."]}}